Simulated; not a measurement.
{"formula": "K2SrBe2Cl8", "space_group": "R-3m", "property": "spin–orbit splittings at the band edges", "method": {"name": "r²SCAN with spin–orbit coupling", "program": "dft", "known_error": "In our tests on 11 semiconductors with no atom heavier than tellurium, r²SCAN's split-off energies were typically 5% under the measured ones (in Carrier and Wei, arXiv:cond-mat/0403409), while its gaps are usually too narrow, and its spin splittings have had only one test against measurement (Sakano et al., arXiv:1205.3005)."}, "notes": ["The bands, and so the gap, were made self-consistent with spin–orbit coupling, with no atom moved.", "The crystal has an inversion, which with time reversal keeps every level twofold, so no band's spins are split.", "Coordinates of k are in the reciprocal axes of the conventional cell.", "The remaining notes are on the crystal's structure and ground state.", "The gap of a halide in r²SCAN is typically 25 to 35% too narrow, by our tests."], "values": {"r²SCAN_gap_without_the_coupling_eV": 5.79, "r²SCAN_gap_with_the_coupling_eV": 5.75, "valence_top_at": "zone-boundary point k = (0, 0, 1.5)", "conduction_bottom_at": "Γ", "valence_spin_splitting_meV": 0, "valence_spin_splitting_coefficient_α_eV_Å": 0, "conduction_spin_splitting_meV": 0, "conduction_spin_splitting_coefficient_α_eV_Å": 0}, "structure": {"cell": {"a": 6.676, "c": 24.791}, "sites": [["K", "6c", 0, 0, 0.2015], ["Sr", "3a", 0, 0, 0], ["Be", "6c", 0, 0, 0.4015], ["Cl", "6c", 0, 0, 0.3212], ["Cl", "18h", 0.1649, 0.8351, 0.5709]], "relaxed_in": "r²SCAN", "starting_structure": "a calculated one from the Open Quantum Materials Database"}, "ground_state": {"method": "r²SCAN", "program": "dft", "energy_above_hull_meV_per_atom": 19, "magnetic_order": "none"}, "notes_on_the_results": {"notes": ["Without the coupling, neither edge is a threefold level that lies clear of the other bands, so no split-off energy is given."]}, "run_times": {"this_property": ["r²SCAN+SOC single point with band energies (13 atoms, 36 k-points, with a search for the band edges over many further k-points): 10 s on 16 vCPUs (Intel Xeon)."]}}